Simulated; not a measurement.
{"formula": "SrCu2As2", "space_group": "I4/mmm", "property": "phonon-limited electrical resistivity", "method": {"name": "An attempt at harmonic phonons and their coupling to the electrons by linear response in r²SCAN, without spin–orbit coupling", "program": "dft", "known_error": "In our tests, several metals that have been made had an imaginary phonon in PBEsol, and of the 48 that didn't, three had one in r²SCAN."}, "notes": ["The remaining notes are on the crystal's structure and ground state.", "A real form can lie above another if it is made at high pressure or temperature. DFT can also misrank two forms, as r²SCAN puts rutile above anatase, and hcp Co above bcc."], "caution": "The crystal's structure or ground state is in some doubt; see the notes after the results.", "structure": {"cell": {"a": 4.18, "c": 10.861}, "sites": [["Sr", "2a", 0, 0, 0], ["Cu", "4d", 0, 0.5, 0.25], ["As", "4e", 0, 0, 0.3699]], "relaxed_in": "r²SCAN", "starting_structure": "a calculated one from the Materials Project"}, "values": {"resistivity_300K_microohm_cm": null}, "measured": ["The measured resistivity is 54 μΩ cm, in the basal plane, at 300 K, by a four-probe measurement, on a single crystal (Anand et al., arXiv:1112.2722, 2011).", "A measured resistivity includes scattering by defects, and in a magnet by spins."], "ground_state": {"method": "r²SCAN", "program": "dft", "energy_above_hull_meV_per_atom": 11, "magnetic_order": "none"}, "notes_on_the_results": {"notes": ["No value is given. In r²SCAN it has an imaginary harmonic phonon, of 5.2i meV at Γ. The crystal may distort, or be held by its atoms' own motion, or the functional may be wrong. Over the two modes of that frequency, Cu has 59% of the atoms' mean square displacement and As 41%. That displacement is 100% in the plane of a and b. Of the mean square motion between Cu and its nearest neighbours (As), 1% is along the bonds and the rest across them. For the linear response, the crystal was first relaxed again in r²SCAN, where its volume is 0.1% smaller.", "The remaining notes are on the crystal's structure and ground state.", "The crystal lies 11 meV per atom above another structure of this formula, one built by analogy with a form of SrCu₂Sb₂, in space group P4/nmm."]}, "run_times": {"this_property": ["r²SCAN single point, 2 runs (5 atoms): 4 s (128 k-points) and 19 s (864 k-points) on 4 vCPUs (Intel Xeon).", "r²SCAN relaxation (5 atoms, 400 k-points, 5 steps): 22 s on 4 vCPUs (Intel Xeon Platinum 8259CL).", "r²SCAN DFPT electron–phonon coupling with its ground state, Boltzmann resistivity and Eliashberg equations, stopped early after an imaginary phonon (5 atoms, 432 k-points, 16-point q-mesh): 61 s on 60 vCPUs (Intel Xeon).", "Together these used 64 vCPU-minutes."]}}